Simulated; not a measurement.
{"formula": "LiAg2AsO4", "space_group": "I-4", "property": "spin–orbit splittings at the band edges", "method": {"name": "r²SCAN with spin–orbit coupling", "program": "dft", "known_error": "In our tests on 11 semiconductors with no atom heavier than tellurium, r²SCAN's split-off energies were typically 5% under the measured ones (in Carrier and Wei, arXiv:cond-mat/0403409), while its gaps are usually too narrow, and its spin splittings have had only one test against measurement (Sakano et al., arXiv:1205.3005)."}, "notes": ["The bands, and so the gap, were made self-consistent with spin–orbit coupling, with no atom moved.", "Coordinates of k are in the reciprocal axes of the conventional cell.", "The remaining notes are on the crystal's structure and ground state.", "r²SCAN puts Cu's and Ag's filled d levels too high, so such a compound's gap is typically 0.8 to 1.5 eV too narrow, and can close."], "values": {"r²SCAN_gap_without_the_coupling_eV": 1.11, "r²SCAN_gap_with_the_coupling_eV": 1.07, "valence_top_at": "near k = (0.5, 0.04, 0.04)", "conduction_bottom_at": "Γ", "valence_spin_splitting_meV": 31, "conduction_spin_splitting_meV": 0, "conduction_spin_splitting_coefficient_α_eV_Å": "under 0.05"}, "structure": {"cell": {"a": 5.019, "c": 8.374}, "sites": [["Li", "2a", 0, 0, 0], ["Ag", "2b", 0, 0, 0.5], ["Ag", "2c", 0, 0.5, 0.25], ["As", "2d", 0, 0.5, 0.75], ["O", "8g", 0.1562, 0.2717, 0.8665]], "relaxed_in": "r²SCAN", "starting_structure": "a calculated one from the Alexandria database"}, "ground_state": {"method": "r²SCAN", "program": "dft", "energy_above_hull_meV_per_atom": 16, "magnetic_order": "none"}, "notes_on_the_results": {"notes": ["Without the coupling, neither edge is a threefold level that lies clear of the other bands, so no split-off energy is given.", "Spins at the valence edge: the band's two branches lie 31 meV apart. The edge is a valley away from the k-points at which time reversal makes them meet, so it has no linear coefficient. Of such points the band comes nearest to the edge at the zone-boundary point k = (0.5, 0, 0.5), 34 meV lower, near which its branches part by 2αk, with α of 0.17 eV Å roughly along [3 0 1], 0.05 roughly along [2 −2 −3], and next to nothing at right angles to both.", "Spins at the conduction edge: the band's two branches lie within 1 meV of each other. Near Γ they have no splitting that is linear in k, or one with a coefficient under 0.05 eV Å. The fit gives about 0.016, which is too small to be resolved here."]}, "run_times": {"this_property": ["r²SCAN+SOC single point with band energies (8 atoms, 5×5×5 k-mesh, with a search for the band edges over many further k-points): 14 s on 16 vCPUs (Intel Xeon)."]}}